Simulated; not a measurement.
{"film": "amorphous In–Zn oxide (In:Zn = 1:3)", "defect": "one added H", "series": "Added H atoms in amorphous In–Zn oxide (In:Zn = 1:3), from site to site", "method": "Plane-wave PAW DFT in our DFT code, at the one k-point (¼, ¼, ¼) and at the film's own fixed lattice. r²SCAN found the structures, with the middle of a smooth cutoff at 330 eV in the searches and then at 540 eV. HSE06, DD-PBE0 and HISS are single points at those structures, at 510 eV. DD-PBE0 has 1/ε∞ = 0.252 of exact exchange, by the film's calculated ε∞, and HISS is a double range-separated hybrid. An even number of electrons was relaxed without spin, and then tested for a lower magnetic state in r²SCAN, but in the hybrids only at saddles with a narrow gap. \"HSE06, relaxed\" is no single point, but has each structure converged again in HSE06. At each charge DFT relaxed starting structures about the site, and for a full shell that stayed there a learned potential proposed more. The lowest form at the site was taken, which needn't be the lowest in the cell. Where hops were searched, it then settled, step by step, into any lower minimum that it reaches with its electrons kept, either over less than 0.2 eV or, if that minimum is no hop away, by a way no higher than its lowest hop. Values are for the settled form unless they say otherwise. H was searched throughout one sphere, of radius 3.5 Å about an O, so its forms lie at different places. At +1 it's a hydroxyl. At −1 it was searched as H⁻ on metal, and separately as a hydroxyl beside two electrons that metals trap within 4.2 Å of the H, and a level takes the lower of those in each method unless it says otherwise. That second search mostly began by drawing two metals together as the O between them made way. It had no learned potential, hops or settling, so how fast its form arises is unknown, and charge 0 wasn't started from it. A hop moves an O or H by over 1.5 Å to another site, or changes what an H is bonded to. It keeps any trapped electrons at every minimum and saddle on its way, and in r²SCAN has a barrier back of at least 0.15 eV. Its barrier is r²SCAN's highest saddle over the start, with no zero-point energy or correction for images. Where it has several, those within 0.1 eV of that one were tested too, and some lower ones, as where its prefactor is large. Its rate adds the waiting time over any of them that lengthens the wait by a quarter or more in some method. An untested one may still be the slowest. A rate is along that one way, and counts no time in any minimum but the start. A hop's end may fall further. A single hop may be undone, so these aren't the activation energies of diffusion. Climbing-image nudged elastic bands (NEBs) ran towards the likeliest neighbouring minima. A saddle was sought at each hump, and any that converged was relaxed down both sides, until saddles, or NEBs with no hump, joined the two ends, or a few rounds had run. The lowest hops found are given, with each sort of end in turn. Rates are from harmonic transition-state theory with quantum modes and no thermal expansion, times Skodje and Truhlar's tunnelling factor for a parabolic barrier. A prefactor is one saddle's rate divided by exp(−barrier/kT), so it includes the zero-point energy, which the barrier leaves out. Every method's rate has r²SCAN's prefactor, in which any other mode within 15 cm⁻¹ of zero counts as 15. The modes are the whole cell's, at the lower cutoff. Structures and charges are r²SCAN's. In, Ga and Zn count as bonded to O within 2.65, 2.35 and 2.5 Å, and to H within 2.45, 2.2 and 2.25. A bond to O is broken or made if it passes that by 0.15 Å on both sides. Coordinates are in Å from the O, the vacant site, the H or the middle of two H.", "film's_making": "The film is modelled by 7 cubic, periodic and stoichiometric cells of 153 atoms, with no surface and no hydrogen of their own. A learned potential cooled each from a melt, at 30 K/ps from 1,900 to 700 K, at no pressure. Most compositions were cooled more slowly, but those like this one then tend to crystallise. 3 more of this film's cells were dropped for beginning to crystallise. r²SCAN relaxed the cells to zero pressure, though a cube keeps a shear stress of about 1 GPa, and aged them: it put a vacancy (neutral, and +2) or a proton at each O, or a hydride beside each metal atom, relaxed, undid that and relaxed again, and kept any form that was over 0.04 eV lower with no O–O or metal–metal bond. A wider search can still find lower ones. A sputtered or ALD film isn't made so, and its structure may differ.", "known_errors": "At 34 sites r²SCAN's search was repeated with twice the effort and another seed. Of their 50 lowest barriers, 37 stayed within 0.05 eV. The rest moved by a median of 24%, and three several-fold, mostly as the defect began in another form. At the full cutoff and with opposite finite differences, 12 hops' r²SCAN prefactors moved by 0.08 of a decade (root mean square; 20%), but the harmonic approximation itself wasn't tested. Converged again in cells eight times as large, in r²SCAN at the lower cutoff, 61 barriers moved by 0.10 eV (root mean square; 12% of their mean), and most where the defect rearranges the film widely. Nine more had saddles whose filled level lay over r²SCAN's conduction edge or within 0.3 eV of it, and at least four of those ionised. Even with their electrons kept at the defect, the nine fell by 25% on average (17% in HSE06 at those structures), and two by over 75%. At the same structures, 31 r²SCAN barriers differed in VASP by 0.05 eV (root mean square; 6%). Against the RPA at the same structures, 36 barriers of defects with H were on average 12% lower in r²SCAN, and 7 to 8% in HSE06 and DD-PBE0, while HISS's scattered by 12%. For 24 of bare vacancies, the root mean square difference was 5% in HSE06 and DD-PBE0, 10% in r²SCAN and 14% in HISS. ", "lab_check": "We found no measurement of single hops in a film, or of H⁻'s, so only H⁺'s long-range diffusion was tested. For H⁺ in crystalline In₂O₃, HSE06's diffusivity at 450 °C was 6 times the measured one, within our bar of 30 times, but its activation energy was 44% (0.21 eV) too high, which misses our bar of 25%. In amorphous InGaZnO₄, HSE06's diffusivity (a geometric mean of eight cells) was off from four measured ones by a factor of 12 (from the logarithms' root mean square), within the bar of 30, being about 12 times too low at 100 °C and 19 times too high at 400. Its activation energy was 54% (0.44 eV) over the slope through those four, which misses the bar of 25%, and the other methods' were 46 to 68% over. The search was widened after the first comparison, in which HSE06 had a factor of 14 and 61%. The four are from one study, by way of a later paper's figure, of films rich in H whose ratio we took to be 1:1:1, and don't lie on one line: deuterium's slope up to 200 °C is 0.89 eV, and H's from 300 °C is 1.29. In crystalline ZnO, where we set no bar as measured slopes disagree, HSE06's diffusivity at 300 °C was about 85 times two measured ones, which traps may lower. Models of films' anneals and transistors' drift that were built on like calculations have missed their tests against measurements.", "cell": {"atoms": "In18 Zn54 O81", "side_Å": 12.27, "film's_density_g/cm³": 6.03}, "site": "cell 2, site 113, an O that was chosen at random, apart from its cell's others", "charges": [{"charge": "+1", "start": {"hydrogen_is": "a hydroxyl", "hydrogen": [{"nearest_O_Å": 0.996, "next_O_Å": 1.75, "between_those_O_Å": 2.74, "nearest_O's_metals": "Zn at 1.98 Å (4 O), In at 2.17 Å (5 O), Zn at 2.33 Å (5 O)", "Bader_charge_e": 0.61}]}, "search": "16 relaxations at neighbouring places, 28 NEBs and 37 saddles, after pooling with another search in this cell", "hops": [{"hop": "the proton moves to another O", "saddles_on_the_way": 3, "H_moves_Å": [3.34], "film's_change": {"furthest_move": "Zn by 1.08 Å", "move_over_0.5_Å": "2 Zn and 1 O", "bonds_broken": "1 Zn–O", "bonds_made": "1 In–O and 2 Zn–O"}, "saddle": {"its_unstable_mode_moves_most": "H", "hydrogen": [{"nearest_O_Å": 1.137, "next_O_Å": 1.34, "between_those_O_Å": 2.46, "nearest_O's_metals": "Zn at 1.94 Å (4 O), Zn at 1.96 Å (4 O), In at 2.20 Å (5 O)", "Bader_charge_e": 0.61}], "atoms_within_3.5_Å_of_the_moving_H_xyz": "H 0.00 0.00 0.00; O 1.03 0.39 -0.29; O -1.07 -0.72 0.36; Zn 1.71 -0.25 1.42; Zn -2.01 0.22 -1.08; In 1.02 -1.20 -1.83; Zn -1.34 -0.08 2.14; O -0.60 0.05 -2.49; Zn 2.12 1.85 -0.99; O 0.60 0.54 2.88; O -0.15 -2.90 -1.25; Zn -2.02 -2.45 -0.56; O 2.55 -2.03 -0.59; O 1.56 -2.15 2.14; O -0.04 3.19 1.29; Zn 0.06 1.79 -2.95", "imaginary_wavenumber_cm⁻¹": 673}, "end": {"hydrogen_is": "a hydroxyl", "hydrogen": [{"nearest_O_Å": 0.967, "next_O_Å": 2.32, "between_those_O_Å": 2.83, "nearest_O's_metals": "Zn at 2.01 Å (4 O), Zn at 2.02 Å (4 O), Zn at 2.16 Å (5 O)", "Bader_charge_e": 0.56}]}, "end_over_the_start_eV": {"r²SCAN": 0.02, "HSE06": 0.02, "DD-PBE0": 0.02, "HISS": -0.07, "HSE06, relaxed": 0.03}, "barrier_eV": {"r²SCAN": 0.45, "HSE06": 0.47, "DD-PBE0": 0.47, "HISS": 0.45, "HSE06, relaxed": 0.48}, "barrier's_range_across_methods": {"eV": 0.03, "percent_of_their_mean": 7}, "zero-point_change_eV": -0.06, "rates": {"100 °C": {"prefactor_THz": 4.5, "log10_of_the_rate_per_second": {"r²SCAN": 6.6, "HSE06": 6.3, "DD-PBE0": 6.3, "HISS": 6.6, "HSE06, relaxed": 6.2}, "range_in_decades": 0.4, "H's_rate_over_D's": 3.5}, "250 °C": {"prefactor_THz": 2.0, "log10_of_the_rate_per_second": {"r²SCAN": 8.0, "HSE06": 7.8, "DD-PBE0": 7.7, "HISS": 8.0, "HSE06, relaxed": 7.7}, "range_in_decades": 0.3, "H's_rate_over_D's": 2.4}, "400 °C": {"prefactor_THz": 1.3, "log10_of_the_rate_per_second": {"r²SCAN": 8.7, "HSE06": 8.6, "DD-PBE0": 8.6, "HISS": 8.8, "HSE06, relaxed": 8.5}, "range_in_decades": 0.2, "H's_rate_over_D's": 2.0}}}, {"hop": "the proton moves to another O", "saddles_on_the_way": 1, "H_moves_Å": [1.27], "film's_change": {"furthest_move": "Zn by 0.73 Å", "move_over_0.5_Å": "1 Zn and 1 O", "bonds_broken": "1 In–O", "bonds_made": "1 Zn–O"}, "saddle": {"its_unstable_mode_moves_most": "H", "hydrogen": [{"nearest_O_Å": 1.178, "next_O_Å": 1.26, "between_those_O_Å": 2.42, "nearest_O's_metals": "Zn at 1.97 Å (4 O), Zn at 2.11 Å (5 O), In at 2.14 Å (5 O)", "Bader_charge_e": 0.61}], "atoms_within_3.5_Å_of_the_moving_H_xyz": "H 0.00 0.00 0.00; O -0.31 1.05 -0.43; O 0.25 -0.97 0.77; Zn -0.79 1.36 1.45; Zn -1.57 -1.65 0.47; Zn 1.66 1.77 -0.27; Zn 1.32 -2.08 -0.52; O 0.75 -1.29 -2.16; O 1.18 1.63 1.90; In -1.88 1.45 -1.84; In 1.70 -0.31 2.48; Zn 1.87 0.10 -2.74; O -3.20 -0.72 0.68; O -1.43 0.42 3.01", "imaginary_wavenumber_cm⁻¹": 807}, "end": {"hydrogen_is": "a hydroxyl", "hydrogen": [{"nearest_O_Å": 0.996, "next_O_Å": 1.71, "between_those_O_Å": 2.65, "nearest_O's_metals": "Zn at 2.00 Å (4 O), Zn at 2.10 Å (5 O), In at 2.43 Å (5 O)", "Bader_charge_e": 0.61}]}, "end_over_the_start_eV": {"r²SCAN": 0.44, "HSE06": 0.47, "DD-PBE0": 0.47, "HISS": 0.51, "HSE06, relaxed": 0.47}, "barrier_eV": {"r²SCAN": 0.61, "HSE06": 0.67, "DD-PBE0": 0.67, "HISS": 0.76, "HSE06, relaxed": 0.68}, "barrier's_range_across_methods": {"eV": 0.15, "percent_of_their_mean": 23}, "zero-point_change_eV": -0.13, "rates": {"100 °C": {"prefactor_THz": 440.0, "log10_of_the_rate_per_second": {"r²SCAN": 6.4, "HSE06": 5.6, "DD-PBE0": 5.5, "HISS": 4.3, "HSE06, relaxed": 5.5}, "range_in_decades": 2.1, "H's_rate_over_D's": 3.3}, "250 °C": {"prefactor_THz": 150.0, "log10_of_the_rate_per_second": {"r²SCAN": 8.3, "HSE06": 7.7, "DD-PBE0": 7.7, "HISS": 6.8, "HSE06, relaxed": 7.6}, "range_in_decades": 1.5, "H's_rate_over_D's": 2.4}, "400 °C": {"prefactor_THz": 90.0, "log10_of_the_rate_per_second": {"r²SCAN": 9.4, "HSE06": 8.9, "DD-PBE0": 8.9, "HISS": 8.2, "HSE06, relaxed": 8.9}, "range_in_decades": 1.1, "H's_rate_over_D's": 2.0}}}, {"hop": "the proton moves to another O", "saddles_on_the_way": 1, "H_moves_Å": [2.23], "film's_change": {"furthest_move": "O by 0.68 Å", "move_over_0.5_Å": "1 O", "bonds_made": "1 In–O and 1 Zn–O"}, "saddle": {"its_unstable_mode_moves_most": "H", "hydrogen": [{"nearest_O_Å": 1.206, "next_O_Å": 1.26, "between_those_O_Å": 2.45, "nearest_O's_metals": "Zn at 1.99 Å (4 O), In at 2.15 Å (5 O), Zn at 2.25 Å (5 O), Zn at 2.42 Å (4 O)", "Bader_charge_e": 0.6}], "atoms_within_3.5_Å_of_the_moving_H_xyz": "H 0.00 0.00 0.00; O -0.83 -0.12 0.87; O 0.89 0.30 -0.83; Zn 1.41 0.28 1.69; Zn 1.30 -1.65 -1.21; Zn -0.87 2.11 1.17; In -2.54 -0.09 -0.44; In -0.40 1.78 -2.09; O -1.59 -0.03 -2.31; O 1.03 2.15 1.54; O -1.96 2.04 -0.57; O 0.10 -2.93 -0.54; Zn -1.09 -0.88 2.69; Zn 2.06 0.37 -2.58; Zn 1.87 2.74 -0.14", "imaginary_wavenumber_cm⁻¹": 973}, "end": {"hydrogen_is": "a hydroxyl", "hydrogen": [{"nearest_O_Å": 0.988, "next_O_Å": 1.78, "between_those_O_Å": 2.7, "nearest_O's_metals": "Zn at 2.04 Å (4 O), Zn at 2.11 Å (4 O), Zn at 2.24 Å (5 O)", "Bader_charge_e": 0.59}]}, "end_over_the_start_eV": {"r²SCAN": 0.33, "HSE06": 0.29, "DD-PBE0": 0.29, "HISS": 0.21, "HSE06, relaxed": 0.3}, "barrier_eV": {"r²SCAN": 0.62, "HSE06": 0.61, "DD-PBE0": 0.62, "HISS": 0.61, "HSE06, relaxed": 0.62}, "barrier's_range_across_methods": {"eV": 0.02, "percent_of_their_mean": 3}, "zero-point_change_eV": -0.12, "rates": {"100 °C": {"prefactor_THz": 190.0, "log10_of_the_rate_per_second": {"r²SCAN": 5.9, "HSE06": 6.0, "DD-PBE0": 5.9, "HISS": 6.1, "HSE06, relaxed": 5.9}, "range_in_decades": 0.2, "H's_rate_over_D's": 5.1}, "250 °C": {"prefactor_THz": 54.0, "log10_of_the_rate_per_second": {"r²SCAN": 7.7, "HSE06": 7.8, "DD-PBE0": 7.8, "HISS": 7.9, "HSE06, relaxed": 7.7}, "range_in_decades": 0.2, "H's_rate_over_D's": 3.1}, "400 °C": {"prefactor_THz": 29.0, "log10_of_the_rate_per_second": {"r²SCAN": 8.8, "HSE06": 8.9, "DD-PBE0": 8.8, "HISS": 8.9, "HSE06, relaxed": 8.8}, "range_in_decades": 0.1, "H's_rate_over_D's": 2.4}}}, {"hop": "the proton moves to another O", "saddles_on_the_way": 4, "at_the_highest": "H turns on its O", "H_moves_Å": [4.86], "film's_change": {"furthest_move": "Zn by 0.88 Å", "move_over_0.5_Å": "1 Zn and 2 O", "bonds_broken": "2 Zn–O", "bonds_made": "3 Zn–O"}, "saddle": {"its_unstable_mode_moves_most": "H", "hydrogen": [{"nearest_O_Å": 0.974, "next_O_Å": 2.01, "between_those_O_Å": 2.83, "nearest_O's_metals": "Zn at 2.00 Å (4 O), Zn at 2.19 Å (5 O), Zn at 2.20 Å (5 O)", "Bader_charge_e": 0.55}], "atoms_within_3.5_Å_of_the_moving_H_xyz": "H 0.00 0.00 0.00; O -0.33 0.90 0.17; O 0.72 -1.13 -1.50; Zn 0.92 1.15 -1.61; Zn 0.64 -2.10 0.15; Zn -2.24 0.44 -0.22; Zn 2.11 0.60 1.15; O 2.45 -1.25 0.64; O -0.26 -2.19 1.85; Zn -0.19 -0.59 2.93; Zn 0.12 3.03 0.45; O 2.73 0.99 -1.03; O -2.43 -0.79 -1.76; O -2.91 -0.74 1.19; In -0.76 -1.18 -2.98; Zn 2.80 -0.98 -1.46; O 1.42 0.50 3.00; O -0.26 0.99 -3.20; O 1.87 2.62 1.19", "imaginary_wavenumber_cm⁻¹": 193}, "end": {"hydrogen_is": "a hydroxyl", "hydrogen": [{"nearest_O_Å": 0.97, "next_O_Å": 2.29, "between_those_O_Å": 3.23, "nearest_O's_metals": "Zn at 1.96 Å (4 O), Zn at 2.08 Å (5 O), Zn at 2.14 Å (4 O)", "Bader_charge_e": 0.57}]}, "end_over_the_start_eV": {"r²SCAN": 0.43, "HSE06": 0.45, "DD-PBE0": 0.44, "HISS": 0.4}, "barrier_eV": {"r²SCAN": 0.85, "HSE06": 0.89, "DD-PBE0": 0.89, "HISS": 0.94, "HSE06, relaxed": 0.87}, "barrier's_range_across_methods": {"eV": 0.08, "percent_of_their_mean": 9}, "zero-point_change_eV": -0.05, "other_saddles_that_slow_it": [{"over_r²SCAN's_highest_eV": {"r²SCAN": 0.0, "HSE06": -0.04, "DD-PBE0": -0.04, "HISS": -0.1}, "imaginary_wavenumber_cm⁻¹": 106, "zero-point_change_eV": 0.0, "prefactor_THz": {"100 °C": 7.5, "250 °C": 8.5, "400 °C": 9.2}}, {"over_r²SCAN's_highest_eV": {"r²SCAN": -0.03, "HSE06": -0.03, "DD-PBE0": -0.03, "HISS": -0.01}, "imaginary_wavenumber_cm⁻¹": 801, "zero-point_change_eV": -0.12, "prefactor_THz": {"100 °C": 380.0, "250 °C": 160.0, "400 °C": 100.0}}, {"over_r²SCAN's_highest_eV": {"r²SCAN": -0.06, "HSE06": -0.12, "DD-PBE0": -0.12, "HISS": -0.2}, "imaginary_wavenumber_cm⁻¹": 381, "zero-point_change_eV": 0.0, "prefactor_THz": {"100 °C": 16.0, "250 °C": 18.0, "400 °C": 20.0}}], "rates": {"100 °C": {"prefactor_THz": 130.0, "log10_of_the_rate_per_second": {"r²SCAN": 1.3, "HSE06": 1.3, "DD-PBE0": 1.3, "HISS": 1.2, "HSE06, relaxed": 1.5}, "range_in_decades": 0.3, "H's_rate_over_D's": 1.1}, "250 °C": {"prefactor_THz": 120.0, "log10_of_the_rate_per_second": {"r²SCAN": 4.7, "HSE06": 4.6, "DD-PBE0": 4.6, "HISS": 4.6, "HSE06, relaxed": 4.8}, "range_in_decades": 0.2, "H's_rate_over_D's": 1.1}, "400 °C": {"prefactor_THz": 110.0, "log10_of_the_rate_per_second": {"r²SCAN": 6.5, "HSE06": 6.5, "DD-PBE0": 6.5, "HISS": 6.4, "HSE06, relaxed": 6.6}, "range_in_decades": 0.1, "H's_rate_over_D's": 1.1}}, "notes": ["At the end, relaxing in HSE06 led to another structure, with a move of 0.6 Å, so that has no value.", "Its rates, and H's over D's (in r²SCAN), count the other saddles given too, while the barrier and the prefactor beside them are those of r²SCAN's highest alone. A height over it is from single points at both saddles, as the search left them, with spin tested only at a narrow gap. Relaxed HSE06 takes HSE06's."]}]}, {"charge": "−1", "start": {"hydrogen_is": "H on metal", "hydrogen": [{"nearest_O_Å": 2.496, "its_metals": "Zn at 1.77 Å (4 O), Zn at 1.90 Å (4 O), In at 2.10 Å (5 O)", "Bader_charge_e": -0.45}]}, "search": "22 relaxations at neighbouring places, 14 NEBs and 22 saddles", "ionising": "It can give electrons to the conduction band, as it becomes a hydroxyl. In r²SCAN the lowest such way found has its top 0.74 eV over the start. That is only an upper bound, and has no rate, since the band lies well over its true edge at this k-point.", "hops": [{"hop": "H moves among the metals", "saddles_on_the_way": 1, "H_moves_Å": [2.98], "film's_change": {"furthest_move": "O by 0.97 Å", "move_over_0.5_Å": "1 O and 1 Zn", "bonds_broken": "2 Zn–O", "bonds_made": "1 In–O"}, "saddle": {"its_unstable_mode_moves_most": "H", "hydrogen": [{"nearest_O_Å": 2.275, "its_metals": "Zn at 1.62 Å (4 O), Zn at 1.79 Å (3 O)", "Bader_charge_e": -0.42}], "atoms_within_3.5_Å_of_the_moving_H_xyz": "H 0.00 0.00 0.00; Zn -1.12 0.16 1.16; Zn 1.65 0.53 0.43; O 1.54 0.86 -1.44; O -2.06 -1.21 -0.08; Zn -1.88 0.12 -1.58; O 0.87 0.85 2.21; In 1.19 -0.88 -2.53; O -0.55 0.25 -3.14; O -1.21 -1.04 2.80; O -2.64 1.23 1.54; O 0.02 -2.63 -2.05; O 0.17 3.31 0.50; O 1.79 -2.41 1.56; In 0.88 -1.29 3.10; Zn -0.10 2.64 2.26", "imaginary_wavenumber_cm⁻¹": 252}, "end": {"hydrogen_is": "H on metal", "hydrogen": [{"nearest_O_Å": 2.457, "its_metals": "Zn at 1.71 Å (3 O), In at 1.98 Å (5 O)", "Bader_charge_e": -0.45}]}, "end_over_the_start_eV": {"r²SCAN": 0.4, "HSE06": 0.37, "DD-PBE0": 0.37, "HISS": 0.32, "HSE06, relaxed": 0.38}, "barrier_eV": {"r²SCAN": 0.64, "HSE06": 0.69, "DD-PBE0": 0.68, "HISS": 0.59, "HSE06, relaxed": 0.68}, "barrier's_range_across_methods": {"eV": 0.1, "percent_of_their_mean": 15}, "zero-point_change_eV": 0.03, "rates": {"100 °C": {"prefactor_THz": 5.0, "log10_of_the_rate_per_second": {"r²SCAN": 4.0, "HSE06": 3.4, "DD-PBE0": 3.5, "HISS": 4.7, "HSE06, relaxed": 3.5}, "range_in_decades": 1.3, "H's_rate_over_D's": 1.2}, "250 °C": {"prefactor_THz": 6.6, "log10_of_the_rate_per_second": {"r²SCAN": 6.6, "HSE06": 6.2, "DD-PBE0": 6.3, "HISS": 7.1, "HSE06, relaxed": 6.2}, "range_in_decades": 0.9, "H's_rate_over_D's": 1.2}, "400 °C": {"prefactor_THz": 7.5, "log10_of_the_rate_per_second": {"r²SCAN": 8.0, "HSE06": 7.7, "DD-PBE0": 7.8, "HISS": 8.5, "HSE06, relaxed": 7.8}, "range_in_decades": 0.7, "H's_rate_over_D's": 1.2}}}, {"hop": "H moves among the metals", "saddles_on_the_way": 1, "H_moves_Å": [3.14], "film's_change": {"furthest_move": "O by 1.14 Å", "move_over_0.5_Å": "1 O", "bonds_made": "1 Zn–O"}, "saddle": {"its_unstable_mode_moves_most": "H", "hydrogen": [{"nearest_O_Å": 2.396, "its_metals": "Zn at 1.68 Å (3 O), In at 2.15 Å (6 O), Zn at 2.16 Å (4 O)", "Bader_charge_e": -0.43}], "atoms_within_3.5_Å_of_the_moving_H_xyz": "H 0.00 0.00 0.00; Zn 0.80 0.27 -1.45; In -1.22 1.73 0.35; Zn 1.61 0.01 1.44; O 1.65 -1.68 0.45; O 0.52 1.54 1.76; O 0.01 2.02 -1.45; Zn -2.16 -1.35 0.56; O -2.55 0.10 -0.63; O -0.20 -1.15 -2.44; Zn 0.88 -2.41 -1.20; Zn 0.34 -2.12 1.90; O -1.14 -2.91 0.01; O -1.49 -1.42 2.38", "imaginary_wavenumber_cm⁻¹": 81}, "end": {"hydrogen_is": "H on metal", "hydrogen": [{"nearest_O_Å": 2.411, "its_metals": "In at 1.80 Å (5 O), Zn at 1.92 Å (4 O)", "Bader_charge_e": -0.41}]}, "end_over_the_start_eV": {"r²SCAN": 0.68, "HSE06": 0.65, "DD-PBE0": 0.65, "HISS": 0.72, "HSE06, relaxed": 0.64}, "barrier_eV": {"r²SCAN": 1.17, "HSE06": 1.2, "DD-PBE0": 1.21, "HISS": 1.33, "HSE06, relaxed": 1.21}, "barrier's_range_across_methods": {"eV": 0.16, "percent_of_their_mean": 13}, "zero-point_change_eV": -0.02, "rates": {"100 °C": {"prefactor_THz": 10.0, "log10_of_the_rate_per_second": {"r²SCAN": -2.8, "HSE06": -3.2, "DD-PBE0": -3.3, "HISS": -4.9, "HSE06, relaxed": -3.3}, "range_in_decades": 2.2, "H's_rate_over_D's": 1.0}, "250 °C": {"prefactor_THz": 10.0, "log10_of_the_rate_per_second": {"r²SCAN": 1.8, "HSE06": 1.4, "DD-PBE0": 1.4, "HISS": 0.2, "HSE06, relaxed": 1.4}, "range_in_decades": 1.6, "H's_rate_over_D's": 1.0}, "400 °C": {"prefactor_THz": 10.0, "log10_of_the_rate_per_second": {"r²SCAN": 4.3, "HSE06": 4.0, "DD-PBE0": 4.0, "HISS": 3.0, "HSE06, relaxed": 4.0}, "range_in_decades": 1.2, "H's_rate_over_D's": 1.0}}}]}], "note_on_the_runs": "A run of rough relaxations has up to four, with the time of all and the steps of the longest.", "run_times": ["rough r²SCAN relaxations of a search, in our DFT code, 10 runs (154 atoms): 113 to 383 s each on 8 vCPUs (AMD EPYC).", "rough r²SCAN bands, with their saddles and descents, in our DFT code, 42 runs (154 atoms): 121 to 1,986 s each on 8 vCPUs (AMD EPYC, Intel Xeon).", "a rough r²SCAN saddle and its descents, in our DFT code, 2 runs (154 atoms): 243 to 339 s each on 4 vCPUs (AMD EPYC).", "r²SCAN saddle search and single point, in our DFT code, 7 runs (154 atoms): 223 to 390 s each on 8 vCPUs (AMD EPYC, AMD EPYC 9755).", "single points in HSE06, DD-PBE0, HISS, with the search for lower states, in our DFT code, 2 runs (154 atoms): 35 s each on one H100.", "HSE06 saddle search and single point, in our DFT code (154 atoms): 25 s on one H100.", "r²SCAN relaxation and single point, in our DFT code, 6 runs (154 atoms): 148 to 318 s each on 8 vCPUs (AMD EPYC, AMD EPYC 9755).", "HSE06 relaxation and single point, in our DFT code (154 atoms): 20 s on one H100.", "the whole cell's rough r²SCAN force constants, by finite differences, in our DFT code, 7 runs (154 atoms): 134 to 170 s each on one H200.", "the whole cell's rough r²SCAN force constants, by finite differences, in our DFT code, 4 runs (154 atoms): 143 to 153 s each on one H100.", "single points in HSE06, DD-PBE0, HISS, with the search for lower states, in our DFT code, 10 runs (154 atoms): 33 to 45 s each on one H200.", "HSE06 saddle search and single point, in our DFT code, 5 runs (154 atoms): 21 to 44 s each on one H200.", "HSE06 relaxation and single point, in our DFT code, 5 runs (154 atoms): 17 to 26 s each on one H200.", "single points in r²SCAN, HSE06, DD-PBE0, HISS, with the search for lower states, in our DFT code, 4 runs (154 atoms): 36 to 44 s each on one H100."]}